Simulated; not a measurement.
{"formula": "KNiP3O9", "space_group": "R3", "property": "relaxed structure and formation energy", "method": {"name": "r²SCAN+U (U = 2.4 eV on Ni)", "program": "dft", "known_error": "On oxides and halides with a U in our tests, it missed measured formation enthalpies by 0.03 eV per atom and volumes by 1% on average. Its competing phases and elements may have used any of our builds. Put on one zero, their energies agreed within 0.13 meV per atom in nine of ten, but about one magnetic run in fifty ended in another state."}, "notes": ["A learned potential took the relaxation's first steps, and DFT finished it. No distortion of lower symmetry was looked for, except any that an order of spins or orbitals brings, so the crystal may be unstable against one.", "The hull is built from a list of measured and predicted phases of these elements, in the same method. Most of those were relaxed by a learned potential and then loosely by DFT, which in a few left the potential's cell as it was.", "The energies of the metals with a U, and of O₂, F₂ and Cl₂, each have a shift that is fitted to measured formation enthalpies.", "A label such as O1 counts that element's sites, in the structure's order.", "The formation energy is relative to bcc K, Ni's fitted energy, black P (measured enthalpies usually start from red P or else from white P, which lies higher) and O₂'s fitted energy.", "Our list of phases has no other structure of this formula, so none was compared.", "In our tests on oxides of divalent Mn or Ni, the gap in r²SCAN with a U was mostly too narrow, by up to 1.8 eV.", "r²SCAN+U can choose the wrong magnetic order, or give one to a crystal that really has none."], "caution": "Some of these results are doubtful; see the notes after them.", "structure": {"cell": {"a": 10.107, "c": 6.968}, "sites": [["K", "3a", 0, 0, 0], ["Ni", "3a", 0, 0, 0.4922], ["P", "9b", 0.1051, 0.7615, 0.3592], ["O", "9b", 0.0538, 0.7016, 0.5742], ["O", "9b", 0.0778, 0.89, 0.316], ["O", "9b", 0.1881, 0.0732, 0.6671]], "relaxed_in": "r²SCAN+U (U = 2.4 eV on Ni)", "before_relaxation": {"source": "a measured one from the Crystallography Open Database", "space_group": "R3", "cell": {"a": 10.076, "c": 6.962}, "sites": [["K", "3a", 0, 0, 0], ["Ni", "3a", 0, 0, 0.4933], ["P", "9b", 0.1049, 0.7614, 0.3573], ["O", "9b", 0.0526, 0.6996, 0.5712], ["O", "9b", 0.0783, 0.8908, 0.3155], ["O", "9b", 0.1882, 0.0739, 0.665]]}}, "values": {"formation_energy_eV_per_atom": -2.352, "energy_above_hull_meV_per_atom": 0, "band_gap_eV": 5.08, "gap_is_direct": true, "least_direct_gap_eV": 5.08, "density_g_per_cm3": 2.7, "volume_Å3_per_atom": 14.68, "magnetic_order": "ferromagnetic", "kind_of_order_is_decided_in_this_method": false, "net_moment_μB_per_formula_unit": 2.0, "dimensions_of_bonding": 3, "is_polar": true, "nearest_neighbours_Å": {"P–O": 1.49, "Ni–O": 2.06, "K–O": 2.75}, "neighbours": {"K": "9 O (3 at 2.75, 3 at 2.85 and 3 at 3.09 Å)", "Ni": "6 O at 2.06 Å [NiO₆ octahedron]", "P": "4 O (2 at 1.49, 1 at 1.60 and 1 at 1.62 Å)", "O1": "2 P at 1.60 and 1.62 Å (129° apart) and 1 K at 3.09 Å", "O2": "1 P at 1.49 Å, 1 Ni at 2.06 Å (P–O–Ni 130°) and 1 K at 2.75 Å", "O3": "1 P at 1.49 Å, 1 Ni at 2.06 Å (P–O–Ni 130°) and 1 K at 2.85 Å"}, "shortest_distances_of_other_pairs_Å": {"K–Ni": 3.43}, "lowest_mixture_of_other_formulas": [{"formula": "K2NiP4O12", "space_group": "Cc", "share_of_atoms": 0.679, "formation_energy_eV_per_atom": -2.392, "structure_is_from": "the Materials Project"}, {"formula": "NiP2O6", "space_group": "C2/c", "share_of_atoms": 0.321, "formation_energy_eV_per_atom": -2.215, "structure_is_from": "the Materials Project"}], "energy_above_that_mixture_meV_per_atom": -16}, "measured": ["Measured at an unlisted temperature: a = 10.076 Å and c = 6.962 Å (Капшук et al., Kristallografiya 45, 238, 2000; COD 1526546). The relaxed volume is 0.7% larger. In the measured cell, the relaxed fractional coordinates put every atom within 0.02 Å of its measured place.", "Measured: volume 14.58 Å³/atom (diffraction)."], "notes_on_the_results": {"notes": ["The lowest orders that were compared lie within 1 meV per magnetic atom of each other, so in this method the crystal would order only below about 10 K, if at all, unless other pairs of spins couple more strongly.", "Through its 6 O, Ni shares corners with 6 P. Through its 4 O, P shares corners with 2 Ni and 2 P (P–O–P 129°). That count leaves out K.", "The relaxed crystal is itself among the listed phases, and the Materials Project or the COD lists a sample in its space group.", "The magnetic order is undecided, since the lowest states are too close to rank with confidence.", "Occupations of the d shells' natural orbitals, out of 1 for each spin, with U = 2.4 eV on Ni: Ni, majority 1.00 × 3, 0.99 × 2 and minority 1.00 × 3, 0.11 × 2.", "The band gap is direct, at a point near k = (0, 0, 0.37). Both edges of the gap belong to the minority spin. The valence bands are as high at the zone-boundary point k = (0.5, 0, 0.5), to within 0.01 eV. Here k is in the reciprocal axes of the conventional cell."]}, "run_times": {"relaxation_and_ground_state": ["r²SCAN+U single point, 5 runs: from 10 s (14 atoms, 54 k-points, light settings) to 20 s (28 atoms, 3×3×3 k-mesh, spin-polarised, light settings) on 4 vCPUs (AMD EPYC), summing to 75 s.", "r²SCAN+U single point, 7 runs (spin-polarised): from 12 s (56 atoms, 16 k-points, light settings) to 53 s (28 atoms, 128 k-points) on 16 vCPUs (AMD EPYC), summing to 2.7 min.", "r²SCAN+U relaxation (14 atoms, 54 k-points, spin-polarised, 7 steps): 12 s on 16 vCPUs (AMD EPYC).", "r²SCAN+U single point with band energies, 2 runs (14 atoms, 256 k-points, spin-polarised): 15 s (bands at 23 k-points) and 19 s (bands at 45 k-points) on 16 vCPUs (AMD EPYC).", "Together these used 60 vCPU-minutes."]}}